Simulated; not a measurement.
{"formula": "MoFeSn", "space_group": "F-43m", "property": "band gap", "method": {"name": "HSE06, without phonons or spin–orbit coupling, but for the values that name the coupling", "program": "dft", "known_error": "In our tests on eight compounds of Cr, Fe, Co or Ni without moments, HSE06's gap was always wider than the measured one, by 0.5 to 2.3 eV, about as much as it lay above plain r²SCAN's."}, "notes": ["The change that spin–orbit coupling makes to the gap is from HSE06 made self-consistent with it.", "The remaining notes are on the crystal's structure and ground state.", "r²SCAN puts the magnetic metals Cr, Fe and Co too low in energy beside many of their compounds, so one that has been made can seem unstable, most of all where that element is among its competing phases."], "values": {"band_gap_eV": 0.57, "gap_type": "indirect", "valence_top_at": "W", "conduction_bottom_at": "X", "least_direct_gap_eV": 1.19, "least_direct_gap_at": "X", "band_gap_with_spin_orbit_eV": 0.47, "least_direct_gap_with_spin_orbit_eV": 1.04}, "structure": {"cell": {"a": 5.844}, "sites": [["Mo", "4a", 0, 0, 0], ["Fe", "4c", 0.25, 0.25, 0.25], ["Sn", "4b", 0.5, 0.5, 0.5]], "relaxed_in": "r²SCAN", "starting_structure": "a calculated one from the Open Quantum Materials Database"}, "ground_state": {"method": "r²SCAN", "program": "dft", "energy_above_hull_meV_per_atom": 228, "band_gap_eV": 0.1, "band_gap_with_spin_orbit_eV": 0.08, "magnetic_order": "none"}, "run_times": {"this_property": ["HSE06 single point with band energies (3 atoms, 7×7×7 k-mesh, bands at 4 k-points): 9 s on 16 vCPUs (AMD EPYC).", "HSE06 single point (3 atoms, 4×4×4 k-mesh): 6 s on 16 vCPUs (AMD EPYC).", "HSE06+SOC single point (3 atoms, 4×4×4 k-mesh): 11 s on 16 vCPUs (AMD EPYC).", "Together these used 6.9 vCPU-minutes."]}}